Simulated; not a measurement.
{"what": "The least recoil energy that knocks Si(OH) off a surface, as in sputtering and in the ion step of plasma atomic layer etching", "surface": "α-cristobalite SiO₂(101) with 4.9 single silanols per nm²", "kick": "It's given to the group Si(OH), led by its Si, along the outward normal. All its atoms get the same velocity, whereas a real collision usually hits one. Of a recoil of the Si alone, only 62% would be the motion of the group as a whole, so its threshold could be quite different.", "series": "Other records change the material, its ending, the modifier, its coverage, the kicked atoms or the angle.", "method": "Born–Oppenheimer molecular dynamics in plane-wave PAW DFT, with r²SCAN in VASP, a cutoff of 400 eV and no dipole correction. It has Γ alone, Gaussian smearing of 0.08 eV, whose free energy it follows, and the PAW files H, O and Si.", "search": "The kicked atoms are given one common velocity, and the rest start still, at 0 K. Velocity Verlet moves them on VASP's forces, with no thermostat and a time step that keeps each move under about 0.1 Å. As bonds stretch, the electrons are solved again from spin-polarised starts, and a lower state is taken. A trial near the threshold then goes back to about where that state became the lower. The energy that it still gains is added to the outward motion of the kicked atoms and their ligands. A trial ends once the leading atom has turned back, or has come clear, with whatever it carries, by 2.5 Å more than the covalent radii's sum and at least 4 Å, or by 0.8 Å less once it's over the whole slab and pulled by under 0.2 eV/Å. One that does neither in 1.6 ps or 700 steps, or that nears the slab's next image, counts as not leaving. One that is clear counts as leaving if it has energy to spare. That is its kinetic energy along the normal, less the binding that remains and the numerical drift of the total energy, of which a hot molecule, or one with atoms that weren't kicked, is charged only its rise's share. The binding comes from the slab and the fragment calculated apart, each neutral and as it stands. Kicks are tried until one that takes it off and one that doesn't lie within 6%. That assumes that a stronger kick never does less, which can fail where the atom runs into others or can take them with it. Where that seemed likely, a weaker kick was tried too.", "limits": "This is one site and one direction, and counts only the first flight. What leaves is taken to be neutral, and the electrons stay in their lowest state that was found. Their total spin is free to change, which a real flight may be too quick for, and would then cost more. There are no vibrations, which would spread the threshold, and no spin–orbit coupling, which would lower it for a heavy open-shell atom. It isn't the ion energy at which sputtering begins, since an ion passes on only part of its energy, and that has to be turned outwards.", "check_against_measurements": "Three thresholds in r²SCAN were checked against electron-beam damage. A threshold's largest part is the energy to free an atom, which was checked by 24 elements' cohesive energies, without zero-point or spin–orbit terms. In r²SCAN those are a mean of 0.36 eV (6%) off, and the differences between elements 0.51 eV (25%), of which 94% have the right sign. The three thresholds meet the marks that were set beforehand, and those differences miss theirs, of 20%. Neither check has a surface of this sort, so it's unchecked.", "slab": "H₁₆O₆₄Si₃₂, over 163 Å². The slab was cut from the bulk crystal, with two sheets of tetrahedra. Its lowest layers are held at the bulk's places, and their cut bonds are capped with H. Its top was annealed with the learned potential PET-MAD-S 1.6, and r²SCAN+rVV10 then chose among several forms. Its lattice is r²SCAN+rVV10's, from our DFT code. Its free atoms were relaxed in r²SCAN in VASP, to a largest force of 0.03 eV/Å.", "threshold_in_r²SCAN": {"eV": 24.7, "between_eV": [24.14, 25.19], "found": "as the middle of those two kicks, to within 2.1%", "the_Si_leaves_just_above_it_as": "Si(OH)", "ratio_to_the_frozen_removal_energy": 1.53}, "doubts": ["Some of these results are doubtful; see the notes after them."], "the_kicked_atoms": {"about": "In r²SCAN, before the kick. Bonds are judged by distance, up to 1.25 times the covalent radii's sum, but none is counted between a compound's cations, and only one for an H on a non-metal. Bader's charges scatter by about 0.1 e between like atoms.", "kicked_mass_Da": 45.1, "depth_of_the_Si_under_the_highest_atom_Å": 1.59, "bonds_to_the_rest_Å": {"Si–O": [1.62, 1.62, 1.62]}, "bonds_within_the_group_Å": {"Si–O": [1.63], "O–H": [0.97]}, "Bader_charges_e": {"the_kicked_Si": 3.23, "the_whole_group": 2.44, "mean_of_the_atoms_that_hold_it": {"O": -1.62}}, "the_slab's_gap_on_these_k_points_eV": 6.77}, "frozen_removal_energy": {"about": "The energy to take the kicked atoms far away with every atom frozen, theirs and the slab's, as single points on the r²SCAN structure. The slab and the free atoms are each neutral, and each the lowest that a few starting spins led to. The other methods start from r²SCAN's electronic states, and only rVV10 has long-range dispersion. Nothing relaxes, so it's more than a desorption energy.", "eV": {"r²SCAN": 16.13, "r²SCAN+rVV10": 16.33, "PBEsol": 16.23, "RPBE": 14.62, "HSE06": 16.0}, "the_methods": "agree that it costs energy", "spread_eV": 1.72, "spread_%_of_r²SCAN's": 10.7, "moments_in_r²SCAN_μB": {"free Si(OH)": 1, "the slab that is left": 3.0}}, "trials_in_r²SCAN": [{"kick_eV": 22.88, "outcome": "the Si turned back", "kicked_atoms_that_tore_off_the_Si": ["OH"], "others_that_flew_clear_and_were_taken_out": ["OH, with 0.83 eV along the normal"], "after_fs": 81, "steps_calculated": 64, "highest_rise_of_the_group's_centre_Å": 3.06, "gained_by_changes_of_spin_state_eV": 0.03, "drift_of_the_total_energy_%_of_the_kick": 0.9}, {"kick_eV": 24.14, "outcome": "the Si turned back", "kicked_atoms_that_tore_off_the_Si": ["OH"], "others_that_flew_clear_and_were_taken_out": ["OH, with 0.69 eV along the normal"], "after_fs": 106, "steps_calculated": 82, "highest_rise_of_the_group's_centre_Å": 3.54, "gained_by_changes_of_spin_state_eV": 0.01, "drift_of_the_total_energy_%_of_the_kick": 0.6}, {"kick_eV": 25.19, "outcome": "Si(OH) leaves", "after_fs": 101, "steps_calculated": 92, "highest_rise_of_the_group's_centre_Å": 4.97, "kinetic_energy_along_the_normal_eV": 2.35, "binding_that_remains_eV": 1.05, "spare_eV": 1.18, "gained_by_changes_of_spin_state_eV": 0.02, "drift_of_the_total_energy_%_of_the_kick": 0.8}, {"kick_eV": 26.28, "outcome": "Si(OH) leaves", "after_fs": 81, "steps_calculated": 82, "highest_rise_of_the_group's_centre_Å": 4.9, "kinetic_energy_along_the_normal_eV": 4.74, "binding_that_remains_eV": 0.44, "spare_eV": 4.16, "gained_by_changes_of_spin_state_eV": 0.03, "drift_of_the_total_energy_%_of_the_kick": 0.8}, {"kick_eV": 28.6, "outcome": "Si(OH) leaves", "after_fs": 70, "steps_calculated": 76, "highest_rise_of_the_group's_centre_Å": 4.98, "kinetic_energy_along_the_normal_eV": 8.08, "binding_that_remains_eV": 0.5, "spare_eV": 7.42, "gained_by_changes_of_spin_state_eV": 0.13, "drift_of_the_total_energy_%_of_the_kick": 0.8}], "the_slowest_flight_that_left": {"about": "In r²SCAN, after the kick of 25.19 eV. The rise, the kinetic energy and the pull are along the normal, for the centre of mass of the kicked atoms with any ligands that hung on them, less any that have broken away. Their moment is that within the PAW spheres, which hold only part of it.", "columns": ["fs", "rise_Å", "kinetic_energy_eV", "the_cell's_potential_energy_eV", "pull_back_eV_per_Å", "moment_μB"], "rows": [[5.23, 0.53, 22.18, 2.91, 9.8, 0.0], [10.66, 1.03, 16.55, 7.66, 12.16, 0.0], [17.54, 1.55, 10.91, 12.04, 8.13, 0.32], [25.41, 2.04, 7.57, 14.79, 5.85, 0.38], [34.8, 2.53, 5.54, 16.83, 2.88, 0.07], [45.87, 3.03, 4.28, 17.91, 2.28, 0.01], [58.25, 3.53, 3.37, 17.38, 1.3, 0.0], [71.58, 4.02, 2.85, 18.28, 1.09, 0.03], [86.33, 4.51, 2.47, 19.51, 0.39, 0.18]], "hardest_pull_eV_per_Å": 12.16, "at_a_rise_of_Å": 1.03, "as_Si(OH)_comes_clear": {"angle_from_the_normal_deg": 34, "kinetic_energy_of_its_sideways_motion_eV": 1.07, "kinetic_energy_of_its_rotation_and_vibration_eV": 1.15, "kinetic_energy_of_the_slab_eV": 2.78, "largest_move_of_an_atom_of_the_slab_Å": 2.21}}, "tests_of_the_method": {"The frozen removal energy in r²SCAN on a shifted 2×2 mesh": {"eV": 16.13, "difference_eV": 0.0, "difference_%": 0.0}}, "structure": {"about": "In Å, with atoms counted from 0.", "cell": [[12.857, 0.0, 0.0], [-2.052, 12.692, 0.0], [0.0, 0.0, 22.3]], "symbols": ["O", "O", "O", "O", "Si", "Si", "Si", "Si", "O", "O", "O", "O", "Si", "Si", "Si", "Si", "O", "O", "O", "O", "O", "O", "O", "O", "Si", "Si", "Si", "Si", "O", "O", "O", "O", "Si", "Si", "Si", "Si", "O", "O", "O", "O", "O", "O", "O", "O", "O", "O", "O", "O", "O", "O", "O", "O", "Si", "Si", "Si", "Si", "O", "O", "O", "O", "Si", "Si", "Si", "Si", "O", "O", "O", "O", "O", "O", "O", "O", "Si", "Si", "Si", "Si", "O", "O", "O", "O", "Si", "Si", "Si", "Si", "O", "O", "O", "O", "H", "H", "H", "H", "H", "H", "H", "H", "O", "O", "O", "O", "H", "H", "H", "H", "O", "O", "O", "O", "H", "H", "H", "H"], "positions": [[7.535, 10.621, 3.332], [5.86, 1.102, 3.332], [11.262, 7.448, 3.332], [2.133, 4.275, 3.332], [8.264, 12.061, 3.355], [6.589, 2.542, 3.355], [-0.866, 8.888, 3.355], [2.862, 5.715, 3.355], [9.266, 0.518, 3.774], [5.539, 3.691, 3.774], [10.942, 10.037, 3.774], [1.812, 6.864, 3.774], [3.929, 9.813, 3.843], [2.254, 0.294, 3.843], [7.656, 6.64, 3.843], [11.383, 3.467, 3.843], [5.402, 9.162, 3.898], [1.675, 12.335, 3.898], [9.129, 5.989, 3.898], [0.0, 2.816, 3.898], [4.058, 11.358, 4.29], [2.383, 1.84, 4.29], [7.785, 8.186, 4.29], [11.512, 5.013, 4.29], [6.907, 9.536, 4.345], [5.232, 0.017, 4.345], [10.634, 6.363, 4.345], [1.505, 3.19, 4.345], [9.48, 12.096, 4.414], [7.806, 2.577, 4.414], [0.351, 8.923, 4.414], [4.078, 5.75, 4.414], [9.104, 1.719, 4.859], [5.377, 4.892, 4.858], [10.779, 11.238, 4.858], [1.65, 8.065, 4.858], [2.952, 9.02, 4.862], [-0.775, 12.193, 4.862], [6.679, 5.847, 4.862], [10.407, 2.674, 4.862], [6.917, 10.164, 5.831], [5.242, 0.643, 5.832], [10.644, 6.991, 5.831], [1.514, 3.818, 5.831], [8.918, 1.162, 6.367], [5.19, 4.335, 6.366], [10.592, 10.679, 6.366], [1.463, 7.508, 6.366], [5.445, 8.54, 7.279], [1.715, 11.713, 7.281], [9.171, 5.366, 7.28], [0.042, 2.193, 7.28], [6.246, 9.946, 7.276], [4.571, 0.426, 7.277], [9.973, 6.773, 7.276], [0.843, 3.6, 7.276], [5.245, 11.169, 7.604], [3.571, 1.65, 7.607], [8.971, 7.995, 7.606], [-0.158, 4.822, 7.607], [9.369, 1.375, 7.912], [5.642, 4.548, 7.911], [11.043, 10.892, 7.911], [1.915, 7.721, 7.911], [10.84, 0.777, 8.182], [7.112, 3.95, 8.181], [-0.343, 10.294, 8.181], [3.386, 7.124, 8.182], [2.023, 9.286, 8.285], [-1.705, 12.458, 8.283], [5.751, 6.114, 8.284], [9.477, 2.94, 8.285], [4.933, 7.496, 8.417], [1.203, 10.668, 8.419], [8.658, 4.322, 8.418], [12.387, 1.149, 8.418], [7.403, 9.96, 8.406], [5.729, 0.439, 8.408], [11.132, 6.788, 8.406], [2.002, 3.614, 8.407], [5.001, 12.273, 8.766], [3.325, 2.757, 8.766], [8.726, 9.101, 8.765], [-0.402, 5.93, 8.765], [8.314, 0.59, 8.856], [4.586, 3.765, 8.856], [9.988, 10.108, 8.855], [0.86, 6.936, 8.855], [8.755, 12.333, 2.0], [7.08, 2.814, 2.0], [-0.375, 9.16, 2.0], [3.353, 5.987, 2.0], [3.405, 9.703, 2.474], [1.73, 0.184, 2.474], [7.132, 6.53, 2.474], [10.859, 3.357, 2.474], [5.173, 8.167, 9.885], [1.44, 11.337, 9.888], [8.897, 4.994, 9.886], [-0.229, 1.817, 9.887], [6.083, 8.135, 10.221], [2.349, 11.302, 10.226], [9.805, 4.959, 10.225], [0.682, 1.784, 10.221], [4.659, 11.536, 10.176], [2.98, 2.024, 10.178], [8.381, 8.366, 10.177], [-0.746, 5.198, 10.178], [5.018, 10.655, 10.343], [3.345, 1.145, 10.349], [8.743, 7.487, 10.347], [-0.378, 4.322, 10.353]], "held_atoms": [0, 1, 2, 3, 4, 5, 6, 7, 8, 9, 10, 11, 12, 13, 14, 15, 16, 17, 18, 19, 20, 21, 22, 23, 24, 25, 26, 27, 28, 29, 30, 31, 88, 89, 90, 91, 92, 93, 94, 95], "kicked_atoms": [80, 104, 108], "direction_of_the_kick": [0, 0, 1], "moves_of_over_0.2_Å_by_the_end_of_the_trial_at_25.19_eV": {"O 41": [0.11, -0.16, 0.06], "O 44": [-0.1, 0.0, 0.18], "O 49": [0.14, -0.18, 0.15], "O 50": [0.17, -0.23, 0.06], "O 51": [-0.24, 0.0, 0.0], "Si 53": [0.14, -0.2, 0.1], "O 56": [-0.11, -0.13, 0.27], "O 57": [0.35, 0.04, 0.0], "Si 60": [-0.15, -0.16, 0.33], "O 66": [0.03, 0.05, -0.2], "O 68": [-0.05, -0.1, 0.21], "O 71": [-0.12, -0.1, 0.39], "O 76": [0.22, -0.04, -0.2], "O 77": [-0.05, 0.16, 0.33], "O 79": [0.04, -0.32, -0.08], "Si 80": [0.4, 1.15, 4.94], "O 84": [0.14, -0.02, 0.6], "O 85": [-0.06, 0.21, 0.12], "O 86": [0.17, -0.14, 0.03], "O 96": [-0.11, -0.19, 0.14], "O 97": [-0.44, -0.27, 0.21], "H 100": [-0.17, 0.21, 0.05], "H 101": [-2.2, 0.2, -0.02], "O 104": [1.08, 1.96, 5.02], "H 108": [0.78, 3.83, 4.92], "H 109": [0.27, 0.17, 0.2], "H 110": [-0.17, -0.13, -0.14], "H 111": [-0.15, -0.11, -0.08]}}, "notes_on_the_results": {"doubts": ["A kick of 22.88 eV already tears OH off the Si, which stays. So the kick that the Si needs doesn't show how strongly it's held."]}, "run_times": ["r²SCAN relaxation in VASP (112 atoms): 807 s on 32 vCPUs (AMD EPYC).", "single point in VASP (r²SCAN), 7 runs (109 to 112 atoms): 66 to 943 s each on 32 vCPUs (AMD EPYC).", "single points of a free atom or molecule in VASP, in several spin states (r²SCAN), 4 runs (3 atoms): 34 to 53 s each on 16 vCPUs (AMD EPYC, Intel Xeon).", "a leg of a r²SCAN trajectory in VASP, 10 runs (112 atoms): 2,117 to 4,669 s each on 32 vCPUs (AMD EPYC, Intel Xeon).", "single points in VASP (r²SCAN, r²SCAN+rVV10, PBEsol, RPBE), 2 runs (109 to 112 atoms): 365 to 399 s each on 32 vCPUs (AMD EPYC).", "single points of a free atom or molecule in VASP, in several spin states (r²SCAN, r²SCAN+rVV10, PBEsol, RPBE) (3 atoms): 116 s on 16 vCPUs (AMD EPYC).", "r²SCAN single point in VASP, with Bader's charges by critic2 (112 atoms): 136 s on 32 vCPUs (AMD EPYC).", "single points in VASP (r²SCAN, HSE06), 2 runs (109 to 112 atoms): 511 to 1,257 s each on 32 vCPUs (AMD EPYC).", "single points of a free atom or molecule in VASP, in several spin states (r²SCAN, HSE06) (3 atoms): 60 s on 16 vCPUs (AMD EPYC)."]}